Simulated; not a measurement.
{"formula": "BiMgIrO6", "space_group": "P-31c", "property": "lattice thermal conductivity", "of": {"temperature_K": 600}, "method": {"name": "the phonons' Boltzmann equation with three-phonon, four-phonon and isotope scattering but none by spins, and wave-like tunnelling between branches, on forces from r²SCAN", "program": "The DFT code, phono3py 4.13 and FourPhonon 1.3, with our own scripts for the force constants", "known_error": "In our test of r²SCAN near 300 K on 7 crystals with such strongly damped phonons, it was typically a factor of 1.4 from the measured value, and mostly too low. None of those was a metal or a magnet, or held hydrogen."}, "notes": ["The crystal is taken as perfectly ordered, and any mixing of its elements on one kind of site, as in a solid solution, would usually lower the conductivity, and greatly if their masses differ widely.", "The conductivity is a mean over directions, for the perfect lattice as it is at 0 K, whether or not that survives to this temperature.", "The force constants were fitted to the forces in 78 randomly displaced supercells, with Born charges found by perturbation theory with PBEsol+U, on the crystal as relaxed in that, with a U of 2.5 eV on Ir.", "The forces are those of the antiferromagnetic state that was calculated, at 0 K. Heat that the spins carry is left out, and so is their scattering of phonons. That scattering would lower the lattice's part, above all where the spins are disordered. In our test at 300 K, MnF₂, MnO and MnTe, and NiO and Fe₂O₃ with a U, came out at 0.7 to 1.4 times their measured conductivities, but Cr₂O₃ at 3.4 times.", "The strongest bonds set the cubic forces' share, which says little of a loosely held atom.", "The carriers' medians are weighted by the heat that each mode carries, and that of the free path needn't be the product of the other two. These medians follow whichever modes still carry the heat, so more scattering can raise them.", "The carriers' speed along a direction is only its part that way, and the figures that name no direction are of the mean.", "Branches are counted from the lowest at each wavevector.", "The phonons' mesh has 405 wavevectors, and a listed mode's share of the heat is that of all its equivalent wavevectors together. The modes nearest Γ also stand for the longer waves that the mesh misses, so their shares, and those of the lowest frequencies, depend on the mesh.", "Tunnelling between branches is in the conductivity, and is left out of the shares of the heat and of the medians.", "The heat capacity and the diffusivity too are the vibrations' alone.", "Wavevectors q are in the reciprocal axes of the conventional cell.", "The vibrations are calculated without spin–orbit coupling, which can shift them with such heavy atoms.", "The remaining notes are on the crystal's structure and ground state.", "The ground state's two gaps alone don't show whether spin–orbit coupling has inverted the bands.", "With spin–orbit coupling a gap in r²SCAN is usually too narrow, unless the bands are inverted, so it needn't be nearer the real one than the gap without.", "The magnetic orders were compared without spin–orbit coupling, which is strong on Ir, and can change which is lowest.", "r²SCAN can choose the wrong magnetic order, or give one to a crystal that really has none."], "caution": "Some of these results are doubtful; see the notes after them.", "values": {"conductivity_W_per_m_K": 2.5, "conductivity_by_axis_W_per_m_K": {"a": 3.0, "b": 3.0, "c": 1.4}, "isotopically_pure_conductivity_W_per_m_K": 2.5, "conductivity_in_100_nm_grains_W_per_m_K": 2.1, "conductivity_by_axis_within_one_100_nm_grain_W_per_m_K": {"a": 2.5, "b": 2.5, "c": 1.2}, "frequency_below_which_heat_is_carried_in_100_nm_grains_cm-1": {"50%": 81, "90%": 213}, "percent_of_heat_by_the_lowest_three_branches_in_100_nm_grains": 40, "lattice_thermal_diffusivity_mm2_per_s": 0.77, "isochoric_heat_capacity_MJ_per_m3_K": 3.21, "heat_carriers": {"median_free_path_nm": 13, "median_speed_km_per_s": 2.3, "median_lifetime_ps": 4.7, "percent_of_heat_capacity_that_carries_half_the_heat": 1.1}, "heat_carriers_along_the_best_direction": {"median_speed_km_per_s": 1.8, "median_lifetime_ps": 4.8, "percent_of_heat_capacity_that_carries_half_the_heat": 0.64}, "heat_carriers_along_the_worst_direction": {"median_speed_km_per_s": 1.3, "median_lifetime_ps": 4.6, "percent_of_heat_capacity_that_carries_half_the_heat": 0.72}, "frequency_below_which_heat_is_carried_cm-1": {"50%": 72, "90%": 180}, "percent_of_heat_by_frequency_cm-1": {"0 to 50": 35, "50 to 100": 35, "100 to 150": 17, "150 to 200": 5, "200 to 250": 2, "250 to 300": 1, "300 to 350": 2, "over 350": 4}, "percent_of_heat_by_branch": {"1": 10, "2": 19, "3": 18, "4": 2, "5": 6, "6": 11, "7 to 54": 34}, "modes_that_carry_the_most_heat": [{"branch": 2, "at": "q = (1/9, 0, 0)", "equivalent_wavevectors": 6, "frequency_cm-1": 25, "speed_km_per_s": 3.1, "lifetime_ps": 37, "percent_of_heat": 8.4}, {"branch": 3, "at": "q = (1/9, 0, 0)", "equivalent_wavevectors": 6, "frequency_cm-1": 45, "speed_km_per_s": 5.5, "lifetime_ps": 8.8, "percent_of_heat": 6.3}, {"branch": 1, "at": "q = (1/9, 0, 1/5)", "equivalent_wavevectors": 12, "frequency_cm-1": 27, "speed_km_per_s": 2.3, "lifetime_ps": 19, "percent_of_heat": 4.5}, {"branch": 3, "at": "q = (1/9, 0, 1/5)", "equivalent_wavevectors": 12, "frequency_cm-1": 53, "speed_km_per_s": 4.7, "lifetime_ps": 3.5, "percent_of_heat": 3.2}, {"branch": 6, "at": "q = (1/9, 1/9, 1/5)", "equivalent_wavevectors": 6, "frequency_cm-1": 81, "speed_km_per_s": 4.3, "lifetime_ps": 8.1, "percent_of_heat": 2.6}, {"branch": 3, "at": "q = (0, 0, 1/5)", "equivalent_wavevectors": 2, "frequency_cm-1": 30, "speed_km_per_s": 3.7, "lifetime_ps": 18, "percent_of_heat": 2.1}, {"branch": 6, "at": "q = (2/9, 0, 0)", "equivalent_wavevectors": 6, "frequency_cm-1": 85, "speed_km_per_s": 4.5, "lifetime_ps": 6.2, "percent_of_heat": 2.1}, {"branch": 7, "at": "q = (2/9, 0, 1/5)", "equivalent_wavevectors": 12, "frequency_cm-1": 90, "speed_km_per_s": 3.6, "lifetime_ps": 4.6, "percent_of_heat": 1.9}], "heat_capacity_weighted_anharmonic_linewidth_percent_of_frequency": 4.4, "cubic_forces_at_classical_thermal_displacements_percent_of_harmonic": 20, "four_phonon_percent_of_heat_carrying_phonons_scattering": 13, "tunnelling_percent_of_conductivity": 15}, "structure": {"cell": {"a": 5.364, "c": 8.656}, "sites": [["Bi", "2c", "1/3", "2/3", 0.25], ["Mg", "2b", 0, 0, 0], ["Ir", "2d", "2/3", "1/3", 0.25], ["O", "12i", 0.0348, 0.3609, 0.6282]], "relaxed_in": "r²SCAN", "starting_structure": "a calculated one from the Alexandria database"}, "ground_state": {"method": "r²SCAN", "program": "dft", "energy_above_hull_meV_per_atom": 67, "magnetic_order": "antiferromagnetic"}, "notes_on_the_results": {"notes": ["The conductivity would be 14% higher without four-phonon scattering, and 1% lower in the relaxation-time approximation.", "Our own correction for the longest sound waves, which phono3py's mesh samples poorly, gives 11% of the conductivity.", "The grains' walls are taken to scatter every phonon. The conductivity in grains includes 0.36 W/(m K) of tunnelling, which was calculated again with the walls' scattering added to the modes' widths. The values by axis within one grain include tunnelling.", "Tunnelling isn't calculated again for the mean values without four-phonon scattering and with one isotope of each element, but is held at 0.36 W/(m K).", "By the fitted force constants, the lowest optical mode at Γ is 57 cm⁻¹, moving the atoms mostly along c, with 91% of its kinetic energy on Bi; and the lowest mode of the waves that double the cell, at A, is 47 cm⁻¹, moving the atoms mostly perpendicular to c, with 45% of its kinetic energy on Bi, 36% on Ir and 16% on O. A mode can be low because its atoms are heavy, so these shares needn't show which atom is held most loosely.", "At 600 K its phonons are strongly damped. Heat then also shifts their frequencies, which is left out, and can change the value by a third or more.", "A separate calculation of its harmonic spectrum, by frozen waves, found no imaginary mode at its own wavevectors.", "The remaining notes are on the crystal's structure and ground state.", "Without a U, the gap in r²SCAN of a compound with moments on an open d shell can be several times too narrow."]}, "run_times": {"this_property": ["Drawing of randomly displaced supercells: 2 s on 4 vCPUs (AMD EPYC).", "r²SCAN single point, 82 runs (spin-polarised): from 30 s (54 atoms, 3×3×3 k-mesh) to 2.7 min (90 atoms, 48 k-points) on 16 vCPUs, summing to 91 min.", "PBEsol+U single point, 10 runs (18 atoms, spin-polarised): from 6 s (24 k-points, light settings) to 35 s (192 k-points) on 4 vCPUs (AMD EPYC), summing to 3.1 min.", "PBEsol+U search for the lowest filling of the orbitals, 2 runs (18 atoms, 18 k-points, spin-polarised, light settings): 6 to 10 s each on 4 vCPUs (AMD EPYC).", "PBEsol+U relaxation (18 atoms, 144 k-points, spin-polarised, 6 steps): 16 s on 16 vCPUs (AMD EPYC).", "PBEsol+U single point with band energies, 4 runs (18 atoms, 245 k-points, spin-polarised): from 12 s (bands at 12 k-points) to 27 s (bands at 93 k-points) on 16 vCPUs (AMD EPYC), summing to 77 s.", "PBEsol+U DFPT permittivity and Born charges with their ground state (18 atoms, 245 k-points, 605-point k-mesh for the density and further k-points of its own for the field's response, spin-polarised): 2.1 min on 32 vCPUs (AMD EPYC).", "phono3py and FourPhonon, phonon Boltzmann transport with three-phonon scattering and randomly sampled four-phonon processes, after a fit of force constants to given forces (18 atoms, 405 three-phonon q-points): 3.6 min on 16 vCPUs (AMD EPYC).", "Together these used 27 vCPU-hours."]}}